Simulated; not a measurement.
{"formula": "Ca2MnSbO6", "space_group": "P2_1/m", "property": "infrared spectrum", "method": {"name": "r²SCAN+U (U = 1.7 eV on Mn), from the harmonic vibrations at Γ and the Born charges, with those charges from Berry phases, and with the electronic permittivity in HSE06", "program": "dft", "known_error": "In our tests of r²SCAN on 200 measured infrared and Raman lines of 41 crystals, half of the frequencies were within 1.6% and nine in ten within 7%, soft ones worst, but no intensity was compared with a measurement; none of those tests was on a magnet."}, "notes": ["In our tests HSE06's electronic permittivity was 5% below the measured one in MnO, and 7 to 25% below PBEsol+U's in four oxides.", "By symmetry, the optical modes are 14Ag + 10Bg, seen in Raman spectra alone; and 15Au + 18Bu, seen in infrared spectra alone.", "Only a few kinds of bond are examined in naming a mode's motion, so it may also stretch others.", "The lines are at their harmonic, transverse frequencies. Stability away from Γ wasn't calculated. Intensities are areas, averaged over directions and for a mole of the formula as it's written. A relative one has the largest as 100, and is null where symmetry forbids the line. Brackets give the direction of the field that is absorbed. Only the main shares of the kinetic energy are given.", "The values leave out spin–orbit coupling.", "The remaining notes are on the crystal's structure and ground state.", "A real form can lie above another if it is made at high pressure or temperature. DFT can also misrank two forms, as r²SCAN puts rutile above anatase, and hcp Co above bcc.", "In our tests on oxides, the gap in r²SCAN with a U missed measured ones by 0.5 eV on average, and was about as often too wide as too narrow.", "r²SCAN+U can choose the wrong magnetic order, or give one to a crystal that really has none."], "caution": "Some of these results are doubtful; see the notes after them.", "structure": {"cell": {"a": 5.525, "b": 7.615, "c": 5.613, "beta": 93.96}, "sites": [["Ca", "2e", 0.0205, 0.25, 0.56], ["Ca", "2e", 0.5081, 0.25, 0.0388], ["Mn", "2a", 0, 0, 0], ["Sb", "2d", 0.5, 0, 0.5], ["O", "2e", 0.6018, 0.25, 0.4625], ["O", "2e", 0.9194, 0.25, 0.9653], ["O", "4f", 0.1977, 0.0473, 0.2966], ["O", "4f", 0.32, 0.0497, 0.7787]], "relaxed_in": "r²SCAN+U (U = 1.7 eV on Mn)", "starting_structure": "a calculated one from the Materials Project"}, "values": {"infrared_active_lines": 33, "strongest_line_cm-1": 625, "its_intensity_km_per_mol": 1098, "total_intensity_km_per_mol": 8499, "highest_polar_longitudinal_frequency_cm-1": 766, "lines": [{"frequency_cm-1": 106, "symmetry": "Bu (⊥ b)", "relative_intensity": 21, "raman_active": false, "kinetic_energy": "Ca 46%, Mn 21%, O 17%"}, {"frequency_cm-1": 111, "symmetry": "Au (∥ b)", "relative_intensity": 4, "raman_active": false, "kinetic_energy": "O 40%, Sb 34%, Ca 22%"}, {"frequency_cm-1": 134, "symmetry": "Ag", "relative_intensity": null, "raman_active": true, "kinetic_energy": "Ca 51%, O 49%"}, {"frequency_cm-1": 141, "symmetry": "Au (∥ b)", "relative_intensity": 9, "raman_active": false, "kinetic_energy": "O 34%, Sb 33%, Ca 18%"}, {"frequency_cm-1": 145, "symmetry": "Bu (⊥ b)", "relative_intensity": 2, "raman_active": false, "kinetic_energy": "Ca 52%, Mn 23%, Sb 15%"}, {"frequency_cm-1": 165, "symmetry": "Bg", "relative_intensity": null, "raman_active": true, "kinetic_energy": "O 66%, Ca 34%"}, {"frequency_cm-1": 166, "symmetry": "Au (∥ b)", "relative_intensity": 0, "raman_active": false, "kinetic_energy": "Ca 43%, Sb 24%, Mn 21%"}, {"frequency_cm-1": 180, "symmetry": "Ag", "relative_intensity": null, "raman_active": true, "kinetic_energy": "Ca 81%, O 19%"}, {"frequency_cm-1": 186, "symmetry": "Au (∥ b)", "relative_intensity": 0, "raman_active": false, "kinetic_energy": "Sb 45%, Mn 32%"}, {"frequency_cm-1": 188, "symmetry": "Ag", "relative_intensity": null, "raman_active": true, "kinetic_energy": "Ca 71%, O 29%"}, {"frequency_cm-1": 189, "symmetry": "Au (∥ b)", "relative_intensity": 18, "raman_active": false, "kinetic_energy": "Mn 42%, Ca 38%"}, {"frequency_cm-1": 211, "symmetry": "Bg", "relative_intensity": null, "raman_active": true, "kinetic_energy": "Ca 54%, O 46%"}, {"frequency_cm-1": 211, "symmetry": "Bu (⊥ b)", "relative_intensity": 13, "raman_active": false, "kinetic_energy": "Ca 41%, O 30%, Mn 24%"}, {"frequency_cm-1": 227, "symmetry": "Bu (⊥ b)", "relative_intensity": 5, "raman_active": false, "kinetic_energy": "Ca 51%, Sb 18%, Mn 16%"}, {"frequency_cm-1": 229, "symmetry": "Bg", "relative_intensity": null, "raman_active": true, "kinetic_energy": "Ca 73%, O 27%"}, {"frequency_cm-1": 232, "symmetry": "Ag", "relative_intensity": null, "raman_active": true, "kinetic_energy": "O 66%, Ca 34%"}, {"frequency_cm-1": 240, "symmetry": "Au (∥ b)", "relative_intensity": 5, "raman_active": false, "kinetic_energy": "Mn 47%, Ca 23%, Sb 21%"}, {"frequency_cm-1": 240, "symmetry": "Bu (⊥ b)", "relative_intensity": 0, "raman_active": false, "kinetic_energy": "Sb 38%, Ca 26%, O 18%"}, {"frequency_cm-1": 244, "symmetry": "Au (∥ b)", "relative_intensity": 4, "raman_active": false, "kinetic_energy": "O 68%, Mn 16%"}, {"frequency_cm-1": 249, "symmetry": "Ag", "relative_intensity": null, "raman_active": true, "kinetic_energy": "Ca 62%, O 38%"}, {"frequency_cm-1": 262, "symmetry": "Bu (⊥ b)", "relative_intensity": 36, "raman_active": false, "kinetic_energy": "O 55%, Mn 19%, Ca 19%"}, {"frequency_cm-1": 269, "symmetry": "Ag", "relative_intensity": null, "raman_active": true, "kinetic_energy": "Ca 78%, O 22%"}, {"frequency_cm-1": 280, "symmetry": "Au (∥ b)", "relative_intensity": 71, "raman_active": false, "kinetic_energy": "O 49%, Mn 26%, Sb 21%"}, {"frequency_cm-1": 294, "symmetry": "Bu (⊥ b)", "relative_intensity": 10, "raman_active": false, "kinetic_energy": "O 53%, Ca 20%, Sb 17%"}, {"frequency_cm-1": 294, "symmetry": "Ag", "relative_intensity": null, "raman_active": true, "kinetic_energy": "O 95%"}, {"frequency_cm-1": 302, "symmetry": "Bg", "relative_intensity": null, "raman_active": true, "kinetic_energy": "O 87%"}, {"frequency_cm-1": 304, "symmetry": "Bu (⊥ b)", "relative_intensity": 28, "raman_active": false, "kinetic_energy": "Ca 42%, O 33%"}, {"frequency_cm-1": 323, "symmetry": "Bu (⊥ b)", "relative_intensity": 6, "raman_active": false, "kinetic_energy": "O 58%, Mn 32%"}, {"frequency_cm-1": 324, "symmetry": "Au (∥ b)", "relative_intensity": 0, "raman_active": false, "kinetic_energy": "Mn 48%, O 28%, Sb 23%"}, {"frequency_cm-1": 332, "symmetry": "Bu (⊥ b)", "relative_intensity": 30, "raman_active": false, "kinetic_energy": "O 41%, Ca 22%, Sb 22%"}, {"frequency_cm-1": 342, "symmetry": "Bg", "relative_intensity": null, "raman_active": true, "kinetic_energy": "O 79%, Ca 21%"}, {"frequency_cm-1": 344, "symmetry": "Bu (⊥ b)", "relative_intensity": 91, "raman_active": false, "kinetic_energy": "O 72%"}, {"frequency_cm-1": 350, "symmetry": "Ag", "relative_intensity": null, "raman_active": true, "kinetic_energy": "O 92%"}, {"frequency_cm-1": 358, "symmetry": "Au (∥ b)", "relative_intensity": 32, "raman_active": false, "kinetic_energy": "O 78%"}, {"frequency_cm-1": 367, "symmetry": "Ag", "relative_intensity": null, "raman_active": true, "kinetic_energy": "O 91%"}, {"frequency_cm-1": 374, "symmetry": "Bu (⊥ b)", "relative_intensity": 37, "raman_active": false, "kinetic_energy": "O 77%, Mn 15%"}, {"frequency_cm-1": 400, "symmetry": "Au (∥ b)", "relative_intensity": 45, "raman_active": false, "kinetic_energy": "O 61%, Mn 23%"}, {"frequency_cm-1": 410, "symmetry": "Bu (⊥ b)", "relative_intensity": 24, "raman_active": false, "kinetic_energy": "O 77%"}, {"frequency_cm-1": 426, "symmetry": "Ag", "relative_intensity": null, "raman_active": true, "kinetic_energy": "O 100%"}, {"frequency_cm-1": 430, "symmetry": "Bg", "relative_intensity": null, "raman_active": true, "kinetic_energy": "O 99%"}, {"frequency_cm-1": 435, "symmetry": "Bu (⊥ b)", "relative_intensity": 7, "raman_active": false, "kinetic_energy": "O 63%"}, {"frequency_cm-1": 454, "symmetry": "Bu (⊥ b)", "relative_intensity": 22, "raman_active": false, "kinetic_energy": "O 68%, Sb 17%"}, {"frequency_cm-1": 458, "symmetry": "Ag", "relative_intensity": null, "raman_active": true, "kinetic_energy": "O 99%"}, {"frequency_cm-1": 470, "symmetry": "Ag", "relative_intensity": null, "raman_active": true, "kinetic_energy": "O 99%"}, {"frequency_cm-1": 482, "symmetry": "Au (∥ b)", "relative_intensity": 51, "raman_active": false, "kinetic_energy": "O 94%", "motion": "stretches Mn–O"}, {"frequency_cm-1": 488, "symmetry": "Bg", "relative_intensity": null, "raman_active": true, "kinetic_energy": "O 98%", "motion": "stretches Mn–O and Sb–O"}, {"frequency_cm-1": 502, "symmetry": "Bu (⊥ b)", "relative_intensity": 6, "raman_active": false, "kinetic_energy": "O 74%"}, {"frequency_cm-1": 541, "symmetry": "Bg", "relative_intensity": null, "raman_active": true, "kinetic_energy": "O 100%", "motion": "stretches Sb–O and Mn–O"}, {"frequency_cm-1": 551, "symmetry": "Ag", "relative_intensity": null, "raman_active": true, "kinetic_energy": "O 100%", "motion": "stretches Sb–O"}, {"frequency_cm-1": 614, "symmetry": "Au (∥ b)", "relative_intensity": 0, "raman_active": false, "kinetic_energy": "O 92%", "motion": "stretches Sb–O and Mn–O"}, {"frequency_cm-1": 625, "symmetry": "Bu (⊥ b)", "relative_intensity": 100, "raman_active": false, "kinetic_energy": "O 93%", "motion": "stretches Sb–O and Mn–O"}, {"frequency_cm-1": 633, "symmetry": "Au (∥ b)", "relative_intensity": 13, "raman_active": false, "kinetic_energy": "O 89%", "motion": "stretches Sb–O"}, {"frequency_cm-1": 652, "symmetry": "Bu (⊥ b)", "relative_intensity": 44, "raman_active": false, "kinetic_energy": "O 90%", "motion": "stretches Sb–O"}, {"frequency_cm-1": 656, "symmetry": "Bg", "relative_intensity": null, "raman_active": true, "kinetic_energy": "O 99%", "motion": "stretches Mn–O and Sb–O"}, {"frequency_cm-1": 687, "symmetry": "Au (∥ b)", "relative_intensity": 37, "raman_active": false, "kinetic_energy": "O 95%", "motion": "stretches Sb–O"}, {"frequency_cm-1": 708, "symmetry": "Ag", "relative_intensity": null, "raman_active": true, "kinetic_energy": "O 100%", "motion": "stretches Sb–O and Mn–O"}, {"frequency_cm-1": 759, "symmetry": "Bg", "relative_intensity": null, "raman_active": true, "kinetic_energy": "O 99%", "motion": "stretches Sb–O"}]}, "ground_state": {"method": "r²SCAN+U", "program": "dft", "energy_above_hull_meV_per_atom": 14, "magnetic_order": "antiferromagnetic"}, "notes_on_the_results": {"notes": ["The second strongest line, at 344 cm⁻¹, is 91% as strong as the strongest, so a small error could make them change places.", "The Born charges, as means over directions and each element's atoms, are 2.45 for Ca, 3.66 for Mn, 4.97 for Sb and −2.25 for O. A line's dipole needn't follow from the mean Born charges, since their principal values run from 2.78 to 4.44 for Mn and from −4.02 to −1.29 for O.", "The remaining notes are on the crystal's structure and ground state.", "Another structure of this formula, one from the Materials Project in space group P-1, lies 13 meV per atom below the crystal."]}, "run_times": {"this_property": ["r²SCAN+U finite-difference Γ-point phonons with their ground state (40 atoms, 48 k-points, spin-polarised): 1.7 h on 16 vCPUs (AMD EPYC).", "r²SCAN+U single point with Berry-phase polarisation, 9 runs (40 atoms, 140 k-points, spin-polarised): 5.5 to 7.8 min each on 16 vCPUs (AMD EPYC), summing to 64 min.", "r²SCAN+U single point with Berry-phase polarisation, 26 runs (40 atoms, 140 k-points, spin-polarised): 5.9 to 11 min each on 32 vCPUs (AMD EPYC), summing to 3.4 h.", "HSE06 single point (40 atoms, 16 k-points, spin-polarised): 15 min on 16 vCPUs (AMD EPYC).", "HSE06 DFPT permittivity and Born charges with their ground state (40 atoms, 16 k-points, spin-polarised): 69 min on 32 vCPUs (AMD EPYC).", "Together these used 194 vCPU-hours."]}}